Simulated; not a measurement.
{"formula": "BaAgAs", "space_group": "I4_1md", "property": "refractive index and optical absorption", "method": {"name": "r²SCAN+rVV10 by independent particles, moved to HSE06's gap, without excitons, local fields, phonons or spin–orbit coupling", "program": "dft", "known_error": "In our tests on 54 crystals with direct gaps over 1.2 eV, it missed the refractive index measured below the gap by 3% on average, while Abbe numbers were about a quarter too high, and absorption near the edge was often only half the measured."}, "notes": ["The onsets share the error of HSE06's gap. In our tests on 80 compounds of Cu or Ag, HSE06 missed the measured gap by 0.35 eV on average, and was usually too narrow."], "caution": "Some of these results are doubtful; see the notes after them.", "values": {"refractive_index_at_long_wavelengths": 3.46, "electronic_permittivity": 12.0, "refractive_index_at_589_nm": 4.14, "refractive_index_at_589_nm_by_polarisation": {"across c": 3.91, "along c": 4.61}, "birefringence_at_long_wavelengths": 0.394, "birefringence_at_589_nm": 0.699, "abbe_number": null, "onset_of_direct_absorption_at_1_per_μm_eV": 0.72, "onset_above_band_gap_eV": 0.17, "onset_of_direct_absorption_at_10_per_μm_eV": 1.73, "direct_absorption_at_589_nm_per_μm": 25, "efficiency_of_an_ideal_solar_cell_0.5_μm_thick_by_direct_absorption_percent": 15.0}, "structure": {"cell": {"a": 4.553, "c": 15.864}, "sites": [["Ba", "4a", 0, 0, 0], ["Ag", "4a", 0, 0, 0.4156], ["As", "4a", 0, 0, 0.5825]], "relaxed_in": "r²SCAN+rVV10", "starting_structure": "a calculated one from the Alexandria database"}, "ground_state": {"method": "r²SCAN+rVV10", "program": "dft", "energy_above_hull_meV_per_atom": 42, "magnetic_order": "none"}, "notes_on_the_results": {"notes": ["Every transition is moved up by 0.34 eV, which makes the least direct gap 0.62 eV, as in HSE06. The band gap in HSE06 is 0.55 eV, and without phonons nothing is absorbed between the two.", "The transition across r²SCAN+rVV10's least direct gap, at Γ, is allowed: its Kane energy 2|p|²/m is 2.17 eV, as a mean over polarisations (0.00 across c and 6.5 along c).", "Some polarisation reaches 1 per μm at 0.63 eV, and at 0.96 eV all of them do, a spread of 0.33 eV. By axis, it is first reached at 0.96 eV across c and 0.63 eV along c.", "Up to 8 eV, the mean ε₂, smoothed by 0.1 eV, has peaks of 16 at 2.4 eV and 12 at 4.1 eV.", "Light of 589 nm lies above the direct gap, so the index there is the real part of a complex one, which we haven't tested and which can change fast with the wavelength. The mean index doesn't rise from 656 nm to 486, where it is 4.14 and 3.16, so it has no Abbe number.", "Sunlight (AM1.5G) offers 64.7 mA/cm² above the band gap of 0.55 eV, of which a film 500 nm thick on a mirror, with no reflection at its front, absorbs 57.0 by direct transitions. With only the radiative loss of a perfect absorber with that gap, a film's efficiency would be 15.0%. That is as uncertain as the absorption near the edge.", "The shift exceeds the gap that it corrects, so the strength of the absorption near the edge is uncertain.", "The remaining notes are on the crystal's structure and ground state.", "The crystal lies 42 meV per atom above another structure of this formula, a measured one (COD 7209304) in space group P6_3/mmc.", "In r²SCAN+rVV10, a gap as narrow as this crystal's is often half the real one, or less."]}, "run_times": {"this_property": ["HSE06 single point with band energies, 2 runs (6 atoms, 147 k-points): 24 s (bands at 3 k-points) and 32 s (bands at 5 k-points) on 16 vCPUs (AMD EPYC).", "r²SCAN+rVV10 single point with independent-particle optics (6 atoms, 243 k-points, 84 bands, k·p interpolation between the k-points): 38 s on 4 vCPUs (Intel Xeon).", "r²SCAN+rVV10 single point with independent-particle optics (6 atoms, 243 k-points, 1 k-point for the optics, 19 empty bands): 22 s on 4 vCPUs (Intel Xeon).", "Together these used 19 vCPU-minutes."]}}